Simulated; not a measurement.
{"formula": "Sc5PtAl4", "space_group": "P4/mmm", "property": "relaxed structure and formation energy", "method": {"name": "r²SCAN", "program": "dft", "known_error": "On alloys and other crystals with few anions or none in our tests, it missed measured formation enthalpies by 0.05 eV per atom and volumes by 1.5% on average. Its competing phases and elements may have used any of our builds. Put on one zero, their energies agreed within 0.13 meV per atom in nine of ten, but about one magnetic run in fifty ended in another state."}, "notes": ["A learned potential took the relaxation's first steps, and DFT finished it. No distortion of lower symmetry was looked for, except any that an order of spins or orbitals brings, so the crystal may be unstable against one.", "The values with spin–orbit coupling rest on a further run, with no atom moved. All the others leave it out.", "The hull is built from a list of measured and predicted phases of these elements, in the same method. Most of those were relaxed by a learned potential and then loosely by DFT, which in a few left the potential's cell as it was.", "In our tests the cohesive energies of 22 transition metals missed by 0.4 eV per atom on average, and a compound carries its elements' errors in proportion.", "The states at the Fermi level are averaged over about 0.1 eV.", "A label such as Sc1 counts that element's sites, in the structure's order.", "The formation energy is relative to hcp Sc (ferromagnetic in r²SCAN, unlike the real metal; the moments lower that metal by about 40 meV per Sc atom), fcc Pt and fcc Al.", "Our list of phases has no other structure of this formula, so none was compared."], "structure": {"cell": {"a": 3.383, "c": 16.485}, "sites": [["Sc", "1a", 0, 0, 0], ["Sc", "2g", 0, 0, 0.2034], ["Sc", "2g", 0, 0, 0.407], ["Pt", "1d", 0.5, 0.5, 0.5], ["Al", "2h", 0.5, 0.5, 0.1017], ["Al", "2h", 0.5, 0.5, 0.3046]], "relaxed_in": "r²SCAN", "before_relaxation": {"source": "a calculated one from the Alexandria database", "space_group": "P4/mmm", "cell": {"a": 3.397, "c": 16.47}, "sites": [["Sc", "1a", 0, 0, 0], ["Sc", "2g", 0, 0, 0.2034], ["Sc", "2g", 0, 0, 0.4063], ["Pt", "1d", 0.5, 0.5, 0.5], ["Al", "2h", 0.5, 0.5, 0.1017], ["Al", "2h", 0.5, 0.5, 0.3043]]}}, "values": {"formation_energy_eV_per_atom": -0.645, "energy_above_hull_meV_per_atom": 32, "cohesive_energy_eV_per_atom": 4.66, "band_gap_eV": 0.0, "states_at_fermi_level_per_eV_per_atom": 0.38, "unenhanced_sommerfeld_coefficient_mJ_per_K2_per_mol_of_atoms": 0.89, "density_g_per_cm3": 4.65, "volume_Å3_per_atom": 18.87, "magnetic_order": "none", "formation_energy_with_spin_orbit_eV_per_atom": -0.641, "band_gap_with_spin_orbit_eV": 0.0, "states_at_fermi_level_with_spin_orbit_per_eV_per_atom": 0.38, "dimensions_of_bonding": 3, "is_polar": false, "nearest_neighbours_Å": {"Sc–Pt": 2.84, "Sc–Al": 2.92}, "neighbours": {"Sc1": "8 Al at 2.92 Å and 6 Sc (2 at 3.35 and 4 at 3.38 Å)", "Sc2": "8 Al at 2.92 Å and 6 Sc (1 at 3.35, 1 at 3.36 and 4 at 3.38 Å)", "Sc3": "4 Pt at 2.84 Å, 4 Al at 2.93 Å and 6 Sc (1 at 3.07, 1 at 3.36 and 4 at 3.38 Å)", "Pt": "8 Sc at 2.84 Å and 2 Al at 3.22 Å", "Al1": "8 Sc at 2.92 Å", "Al2": "8 Sc (4 at 2.92 and 4 at 2.93 Å) and 1 Pt at 3.22 Å"}, "shortest_distances_of_other_pairs_Å": {"Al–Al": 3.34, "Pt–Pt": 3.38}, "lowest_mixture_of_other_formulas": [{"formula": "ScAl", "space_group": "Pbam", "share_of_atoms": 0.7, "formation_energy_eV_per_atom": -0.479, "structure_is_from": "OQMD"}, {"formula": "Sc2Pt", "space_group": "Pnma", "share_of_atoms": 0.15, "formation_energy_eV_per_atom": -1.047, "structure_is_from": "the Materials Project"}, {"formula": "ScPtAl", "space_group": "Pnma", "share_of_atoms": 0.15, "formation_energy_eV_per_atom": -1.232, "structure_is_by_analogy": true}], "energy_above_that_mixture_meV_per_atom": 32}, "notes_on_the_results": {"notes": ["The relaxed crystal is itself among the listed phases, one from Alexandria.", "No lower state came from starting with parallel or opposed spins."]}, "run_times": {"relaxation_and_ground_state": ["The learned potential PET-MAD, first guess at the structure, which DFT may not use (10 atoms): 10 s on 4 vCPUs (AMD EPYC).", "r²SCAN single point, 7 runs (10 atoms): from 10 s (256 k-points, light settings) to 18 s (256 k-points, spin-polarised, light settings) on 4 vCPUs (AMD EPYC), summing to 1.8 min.", "r²SCAN single point, 4 runs (20 atoms, 128 k-points, spin-polarised, light settings): 10 to 18 s each on 16 vCPUs (AMD EPYC), summing to 54 s.", "r²SCAN relaxation (10 atoms, 256 k-points, 5 steps): 9 s on 16 vCPUs (AMD EPYC).", "r²SCAN single point with band energies (10 atoms, 256 k-points, bands at 141 k-points): 7 s on 16 vCPUs (AMD EPYC).", "r²SCAN single point with density of states (10 atoms, 98 k-points, 784-point k-mesh for the density of states): 17 s on 4 vCPUs (AMD EPYC).", "r²SCAN+SOC single point with density of states (10 atoms, 98 k-points, 784-point k-mesh for the density of states): 14 s on 16 vCPUs (AMD EPYC).", "Together these used 31 vCPU-minutes."]}}